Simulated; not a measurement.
{"subject": "Diffusion of one W adatom on two layers of pseudomorphic Pd on Cu(100)", "series": ["Adatoms on two layers of pseudomorphic Pd on Cu(100), in which the adatom changes", "W adatoms on Cu(100), with a pseudomorphic cap beneath them, in which the cap changes"], "substrate": "The cell has Cu₆₄Pd₃₂ and one adatom, in 10.07 × 10.07 Å at 90°, and is 24.4 Å high. It was cut from the fcc crystal (a = 3.561 Å in r²SCAN+rVV10), with close-packed rows along x, and its lowest 32 atoms are held. The added element's arrangement is a chosen model, begun on the sites that continue the metal's own stacking, and wasn't compared with others, such as mixed, clustered or misfitted ones. The clean slab was relaxed in each semilocal method, also from one random shake, which found nothing lower by over 0.02 eV. The lowest site's slab was also relaxed without its adatom. It ended under that clean slab, by 1.98 eV in r²SCAN+rVV10 (with atoms moved by up to 1.3 Å), 1.91 eV in PBEsol (with atoms moved by up to 1.3 Å) and 1.30 eV in RPBE (with atoms moved by up to 1.3 Å). So there adsorption energies count from that reconstructed layer, which this cell's size may select, and whose arrangement the site may or may not share. The clean surface's other values, the changes from it and the names of places are of the first structure. No other reconstruction was tried, whatever the real face does.", "method": {"r²SCAN+rVV10": "Plane-wave PAW in the DFT code, with a cutoff of 450 eV (the middle of a smooth one), 3 × 3 k-points centred on Γ, Gaussian smearing of 0.15 eV extrapolated to zero, and a dipole correction. Spin is collinear, with a free moment. Each site and saddle is converged to 0.03 eV/Å on DFT's own forces, and each saddle's DFT curvature along its path is negative or nearly zero, unless a doubt says otherwise. Forces had an SCF tolerance of 1e-6 eV an atom, which is looser than the default. Each energy had the default, and the program's search for lower electronic states.", "PBEsol": "Converged in the same way at its own lattice constant (+0.1%), with a cutoff of 420 eV. Its points began at r²SCAN+rVV10's, and it had no search of its own for other sites or paths.", "RPBE": "Converged in the same way at its own lattice constant (+3.2%), with a cutoff of 420 eV. Its points began at r²SCAN+rVV10's, and it had no search of its own for other sites or paths.", "search": "The learned potential PET-MAD-S v1.6.0, corrected to this case's 50 r²SCAN+rVV10 points, proposed the structures. From 5 unlike places it found 1 site and traced 4 paths between sites, and 2 exchanges with one surface atom, of which DFT followed the lowest if it came within about 0.6 eV of the hops. Every energy here is DFT's, but which sites a saddle joins, and the stability of each point in other directions, rest on that corrected potential.", "left_out": "The energies have no zero-point or thermal part, and no spin–orbit coupling. The cell is neutral, and the surface has no defects but those named."}, "known_errors": ["No measurement on a strained, capped, alloyed or partly covered metal was compared. Against 87 measured barriers on flat faces, mostly of metals, r²SCAN+rVV10's median error is 26% (0.08 eV), more often too high than too low, which misses our mark of 20%. Between cases that share an adatom or a substrate and differ by over 0.1 eV, it has the right order in 169 of 186 pairs, with a mean error of 47% of the mean difference. The measurements have errors too, and those of different laboratories sometimes differ severalfold. On the 67 that all three have, the median errors are 25% in r²SCAN+rVV10, 26% in PBEsol and 19% in RPBE.", "Against 26 measured adsorption energies of metal atoms, nearly all on metals, r²SCAN+rVV10's median error is 26% (0.53 eV; always guessing the measured median gives 15%), and it binds too strongly in 21. That misses our mark of 10%.", "A harder search from other starts, begun on another potential, was made for 24 random cases of this sort. It changed none of 31 barriers by over 0.03 eV, and 2 more had a value in only one of the searches. Rearranged structures are only met by chance, and it met one over 0.1 eV below the usual search's lowest in 1 of those cases. In one its lowest site was 1.6 eV (20%) higher.", "In 15 random cases on flat metals, two more layers with a finer k-mesh and more vacuum changed barriers by a mean of 0.01 eV (2% of their mean size) and at most 0.03 eV, and adsorption energies by a mean of 0.04 eV (1% or less of their mean size) and at most 0.14 eV. In 1 case the larger cell gave no barrier. In one more the two cells' lowest sites were unlike structures, 2.8 eV apart.", "In 11 random cases on flat metals, a wider cell changed barriers by a mean of 0.01 eV (3% of their mean size) and at most 0.07 eV, and adsorption energies by a mean of 0.04 eV (1% of their mean size) and at most 0.11 eV. In one more the two cells' lowest sites were unlike structures, 1.1 eV apart."], "meanings": "An adsorption energy is from the clean slab and the free atom, and is negative where the atom binds. A barrier for hopping is the highest saddle on the lowest route that was found from the adatom's lowest site to a copy of it, less that site's energy. A structure counts as rearranged, and not as a site, if an atom of the slab has left its place, or if the adatom lies over 2 Å below where it would touch the slab from above (by covalent radii). In an exchange the adatom takes a surface atom's place, and that atom becomes the adatom. Its barrier also counts from the lowest site.", "doubts": ["Some of these results are doubtful; see the notes after them."], "energies_eV": {"barrier for exchange with a surface atom": {"r²SCAN+rVV10": 0.15, "PBEsol": 0.344, "RPBE": 0.183}, "adsorption energy": {"r²SCAN+rVV10": -5.686, "PBEsol": -6.743, "RPBE": -5.365}, "energy after an exchange, from the adatom's lowest site": {"r²SCAN+rVV10": -2.552}, "adsorption energy in the rearranged structure": {"r²SCAN+rVV10": -8.351}}, "not_found": ["The barrier for hopping in the easiest direction isn't given in r²SCAN+rVV10, PBEsol and RPBE, as r²SCAN+rVV10's lowest route is at its top mostly a shift of the whole reconstructed layer, and not a move of the adatom. That route's top lies 0.79, 0.88 and 0.68 eV above the site."], "agreement_between_methods": ["The adsorption energy spans 1.378 eV among these 3 methods, or 23% of their mean size.", "They agree on the sign of each energy that more than one of them gives."], "routes_in_r²SCAN+rVV10": {"barrier for exchange with a surface atom": "On the corrected potential the Pd atom that is pushed out ends 1.3 Å from where the adatom was."}, "sites_and_saddles_in_r²SCAN+rVV10": {"lowest site": {"nearest_neighbours_A": "4 Pd at 2.36", "height_over_the_clean_slab's_outermost_atom_A": 1.78, "most_displaced_atom_of_the_slab": "Pd, by 1.38 Å, with its neighbours 1 W at 2.36, 1 Pd at 2.48 Å", "adatom's_Bader_charge_e": 0.94, "adatom's_Hirshfeld_moment_muB": 0.86, "cell's_moment_muB": 0.87, "change_in_the_work_function_eV": -0.45, "atoms_around_the_adatom_A": "W 0.00 0.00 0.00; Pd -1.31 -1.40 -1.38; Pd -1.31 1.40 -1.38; Pd 1.32 1.40 -1.37; Pd 1.31 -1.40 -1.37; Pd 0.00 0.00 -3.52; Pd 0.00 3.73 -1.82; Pd 0.00 -3.73 -1.82"}, "saddle of the hop, whose barrier isn't given": {"energy_over_the_lowest_site_eV": 0.791, "nearest_neighbours_A": "1 Pd at 2.34, 1 Pd at 2.35, 1 Pd at 2.38, 1 Pd at 2.39", "height_over_the_clean_slab's_outermost_atom_A": 1.77, "most_displaced_atom_of_the_slab": "Pd, by 1.03 Å, with its neighbours 1 W at 2.38, 1 Pd at 2.50, 1 Pd at 2.58 Å", "adatom's_Bader_charge_e": 0.94, "adatom's_Hirshfeld_moment_muB": 0.9, "cell's_moment_muB": 0.85, "change_in_the_work_function_eV": -0.48, "adatom's_rough_share_of_the_motion_along_the_path": 0.02, "atoms_around_the_adatom_A": "W 0.00 0.00 0.00; Pd -1.46 -1.17 -1.42; Pd 1.50 1.22 -1.34; Pd 1.29 -1.48 -1.35; Pd -1.16 1.49 -1.46; Pd 0.13 -0.13 -3.54; Pd -0.51 -3.57 -1.60; Pd 3.61 -0.36 -1.58"}, "saddle of the exchange": {"energy_over_the_lowest_site_eV": 0.15, "nearest_neighbours_A": "1 Pd at 2.31, 1 Pd at 2.34, 2 Pd at 2.37", "height_over_the_clean_slab's_outermost_atom_A": 1.71, "most_displaced_atom_of_the_slab": "Pd, by 2.12 Å, with its neighbours 1 W at 2.31 Å", "adatom's_Bader_charge_e": 0.99, "adatom's_Hirshfeld_moment_muB": 0.87, "cell's_moment_muB": 0.78, "change_in_the_work_function_eV": -0.39, "adatom's_rough_share_of_the_motion_along_the_path": 0.18, "atoms_around_the_adatom_A": "W 0.00 0.00 0.00; Pd 1.13 -2.00 -0.22; Pd 1.33 1.26 -1.45; Pd -1.29 1.51 -1.29; Pd -1.48 -1.26 -1.36; Pd -0.13 0.06 -3.45; Pd 3.26 -1.24 -1.49; Pd -0.23 -3.68 -1.77; Pd -0.04 3.79 -1.75"}, "end of the exchange": {"energy_over_the_lowest_site_eV": -2.552, "nearest_neighbours_A": "1 Pd at 2.37, 1 Pd at 2.46, 2 Pd at 2.47, 1 Pd at 2.48, 2 Pd at 2.56, 2 Pd at 2.63", "height_over_the_clean_slab's_outermost_atom_A": -0.12, "most_displaced_atom_of_the_slab": "Pd, by 2.64 Å, with its neighbours 1 W at 2.37 Å", "adatom's_Bader_charge_e": 1.38, "adatom's_Hirshfeld_moment_muB": 0.0, "change_in_the_work_function_eV": -0.44, "atoms_around_the_adatom_A": "W 0.00 0.00 0.00; Pd -0.93 0.00 2.18; Pd 2.35 0.00 0.73; Pd 0.14 -2.37 0.68; Pd 0.15 2.37 0.68; Pd -1.07 0.00 -2.23; Pd 1.39 -1.28 -1.73; Pd 1.39 1.28 -1.72; Pd -2.30 1.28 0.10; Pd -2.30 -1.28 0.10; Pd -0.99 -2.52 -2.04; Pd -0.99 2.53 -2.04; Pd 2.81 -2.50 0.33; Pd 2.81 2.51 0.33"}, "rearranged structure": {"energy_over_the_lowest_site_eV": -2.664, "nearest_neighbours_A": "1 Pd at 2.42, 1 Pd at 2.46, 1 Pd at 2.48, 3 Pd at 2.51, 1 Pd at 2.57, 1 Pd at 2.64, 1 Pd at 2.74, 1 Pd at 2.83", "height_over_the_clean_slab's_outermost_atom_A": -0.17, "most_displaced_atom_of_the_slab": "Pd, by 2.43 Å, with its neighbours 1 W at 2.42 Å", "adatom's_Bader_charge_e": 1.39, "adatom's_Hirshfeld_moment_muB": 0.0, "change_in_the_work_function_eV": -0.42, "atoms_around_the_adatom_A": "W 0.00 0.00 0.00; Pd 0.09 -0.29 2.40; Pd -1.13 1.84 1.19; Pd 0.43 0.93 -2.26; Pd -2.29 -0.70 0.77; Pd 2.42 -0.14 0.67; Pd -0.93 -1.65 -1.66; Pd 0.67 -2.36 0.77; Pd 1.31 2.28 0.11; Pd 1.61 -1.48 -1.65; Pd -2.07 0.77 -1.77; Pd 2.93 0.89 -1.98; Pd -1.66 -3.34 0.43; Pd -3.49 2.01 0.19; Cu -0.90 -0.35 -3.96; Pd -3.43 -1.59 -1.68; Pd 0.35 3.53 -2.13"}}, "clean_surface": {"work_function_eV": {"r²SCAN+rVV10": 5.31, "PBEsol": 5.36, "RPBE": 5.02}, "top_layer's_d_band_centre_from_the_Fermi_level_eV": {"r²SCAN+rVV10": {"Pd": -2.06}}}, "free_atom": {"moment_muB": {"r²SCAN+rVV10": 6.0, "PBEsol": 6.0, "RPBE": 6.0}, "note": "Each is that method's lowest state, while the real atom has 4 unpaired electrons (by ASE's table)."}, "notes_on_the_results": {"doubts": ["r²SCAN+rVV10 converged on a lower minimum than the one given, which the search's last paths don't include, so it may have missed a lower site.", "The search met a structure in which the atom has gone beneath the surface, or displaced or reacted with its atoms, and which is 2.66 eV lower in r²SCAN+rVV10. So any barriers are those of a metastable adatom, and the barrier to that structure, which wasn't calculated, may be lower.", "In r²SCAN+rVV10 a path between sites that is lower than the hop leads down into a rearranged structure, on the corrected potential. It wasn't counted as a hop, so the atom may well sink or react before it hops, and no rates are given.", "At the saddle of the exchange an atom far from the adatom has moved by 1.3 Å, so its energy probably depends on the cell's size.", "At the end of the exchange an atom far from the adatom has moved by 1.3 Å, so its energy probably depends on the cell's size."]}, "run_times": ["r²SCAN+rVV10 relaxation of a bulk metal in the DFT code (1 atoms): 8 s on 8 vCPUs (AMD EPYC).", "r²SCAN+rVV10 relaxation of a clean slab (96 atoms): 616 s on 16 vCPUs (AMD EPYC).", "search for sites and paths on the learned potential PET-MAD-S v1.6.0 (97 atoms): 1,304 s on 8 vCPUs (Intel Xeon).", "r²SCAN+rVV10 single points that steer the search in the DFT code, 8 runs (97 atoms): 16 to 26 s each on one H100.", "search for sites and paths on the learned potential PET-MAD-S v1.6.0, corrected to the DFT points so far, 8 runs (97 atoms): 506 to 2,010 s each on 8 vCPUs (AMD EPYC, Intel Xeon).", "r²SCAN+rVV10 points that settle a minimum, and its search for lower states, in the DFT code, 5 runs (97 atoms): 46 to 112 s each on one H100.", "r²SCAN+rVV10 points that settle a saddle, and its search for lower states, in the DFT code, 4 runs (97 atoms): 60 to 94 s each on one H100.", "r²SCAN+rVV10 single point of a clean slab, with the search for lower states, in the DFT code (96 atoms): 891 s on 16 vCPUs (AMD EPYC).", "r²SCAN+rVV10 states of a free atom in the DFT code (1 atoms): 31 s on 8 vCPUs (AMD EPYC).", "PBEsol relaxation of a bulk metal in the DFT code (1 atoms): 7 s on 8 vCPUs (AMD EPYC).", "PBEsol relaxation of a clean slab, 2 runs (96 atoms): 24 to 337 s each on 16 vCPUs (AMD EPYC).", "PBEsol single point of a clean slab, with the search for lower states, in the DFT code (96 atoms): 397 s on 16 vCPUs (Intel Xeon).", "PBEsol states of a free atom in the DFT code (1 atoms): 13 s on 8 vCPUs (AMD EPYC).", "PBEsol points that settle a minimum, and its search for lower states, in the DFT code (97 atoms): 39 s on one H100.", "PBEsol points that settle a saddle, and its search for lower states, in the DFT code, 4 runs (97 atoms): 55 to 64 s each on one H100.", "RPBE relaxation of a bulk metal in the DFT code (1 atoms): 6 s on 8 vCPUs (AMD EPYC).", "RPBE relaxation of a clean slab, 2 runs (96 atoms): 24 to 312 s each on 16 vCPUs (AMD EPYC).", "RPBE single point of a clean slab, with the search for lower states, in the DFT code (96 atoms): 495 s on 16 vCPUs (Intel Xeon).", "RPBE states of a free atom in the DFT code (1 atoms): 13 s on 8 vCPUs (AMD EPYC).", "RPBE points that settle a minimum, and its search for lower states, in the DFT code (97 atoms): 37 s on one H100.", "RPBE points that settle a saddle, and its search for lower states, in the DFT code, 4 runs (97 atoms): 55 to 74 s each on one H100.", "r²SCAN+rVV10 relaxation of a clean slab (96 atoms): 13 s on one H100.", "r²SCAN+rVV10 single point of a clean slab, with the search for lower states, in the DFT code (96 atoms): 34 s on one H100.", "PBEsol relaxation of a clean slab (96 atoms): 16 s on one H100.", "PBEsol single point of a clean slab, with the search for lower states, in the DFT code (96 atoms): 32 s on one H100.", "RPBE relaxation of a clean slab (96 atoms): 25 s on one H100.", "RPBE single point of a clean slab, with the search for lower states, in the DFT code (96 atoms): 62 s on one H100."]}